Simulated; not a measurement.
{"material": "amorphous Al₀.₅Ti₀.₅O₁.₀₇N₀.₄₆ on Ge₇Sn", "family": "amorphous insulators on silicon, germanium and other cubic channels", "design": {"channel": "Ge7Sn", "host": "Al", "guest": "Ti", "share": 0.5, "nitrogen": 0.3}, "what": "one periodic stack of amorphous Al₀.₅Ti₀.₅O₁.₀₇N₀.₄₆ and Ge₇Sn(001), with two interfaces", "formula": "Al30Sn12Ti30Ge76N32O73", "method": "A stack is periodic, with two abrupt interfaces on Ge₇Sn(001), and has no native oxide, interlayer, hydrogen or fixed charge. The insulator has just enough extra anions to take the electrons of the faces' cut bonds. The channel is an unstrained, ordered cell of eight atoms, and not a random alloy. The insulator was melted and quenched between the faces by the learned potential PET-MAD, with every mass set to 25 u, under restraints that keep the channel whole, its back bonds free of anions, the anions apart and the film unpolarised. Then r²SCAN relaxed it for up to about eight steps at one k-point, with the channel's inner planes held, and lined up the two sides by the potentials at their atoms. The insulator's edges are medians over 6 cells of the glass alone, which PET-MAD quenched and r²SCAN relaxed. They are from PBE0 with 1/ε∞ of exact exchange, in one snapshot of PET-MAD's zero-point and 300 K vibrations. The channel's edges are HSE06's at r²SCAN's lattice, with the valence edge raised as spin–orbit coupling raises r²SCAN's. The code is our DFT code, but for the channel's lattice and spin–orbit shift and the glass's ε∞, which are VASP's.", "check_against_measurements": {"summary": "This method failed its check, against internal photoemission from one group on 12 channels and photoemission from seven groups on silicon. Between channels, a change in the insulator's conduction edge over the channel's valence edge was 0.68 eV off (root mean square), where 0.5 was allowed and predicting no change gives 0.70. A change of insulator was 0.69 eV off for electrons, against 0.64, and 0.87 for holes, against 0.92. Without silica, both were about twice as far off as predicting no change. Against internal photoemission, the conduction edges of insulators other than silica lay 0.5 eV too low on silicon, on average, and 0.5 eV too high on germanium. Barriers for holes were 0.7 eV too high on average, and Al₂O₃'s and HfO₂'s on silicon 0.9 to 2.3 eV too high. Nine of the alloy channels weren't compared, SiGe among them. The channel's gap, which the barrier for electrons subtracts, is unchecked, as are the density, the permittivity and the bonds.", "properties": {}}, "caveats": ["The potential feels no long-range field, and it sets where the ions near the interface end up, and so the interface's dipole. Melting eight pairs again in r²SCAN moved their mean barriers by up to 0.7 eV, and the standard errors leave that out.", "A stack has a gap if r²SCAN gives it over 0.3 eV at its one k-point. The others are averaged in, and the mean is unsound if they are the majority.", "By our own rule, a cell is partly crystallised if its cations' strongest Bragg peak is over half a perfect crystal's. Glassy ones have 0.15 to 0.4 of it, and some lie between.", "The hybrid's gaps of these glasses can miss those of real films by about 2 eV either way. Silica's is 9.9 eV against a measured 8.9 (Afanas'ev and Stesmans, 2000)."], "caution": "Some of these results are doubtful; see the notes after them.", "against_photoemission": "This very pair wasn't compared. In the check's Al₂O₃ on Ge₇Sn, the insulator's conduction edge over the channel's valence edge is within 0.1 eV of one group's measured value, and the barrier for holes is 0.97 eV above what follows from that group's gap of the insulator. Nitrogen moves the valence edge, and this design may miss by another amount.", "this_stack": {"electron_barrier_ev": 1.673, "hole_barrier_ev": 2.405, "r2scan_gap_at_one_k_point_ev": 0.355}, "mean_of_all_stacks": {"electron_barrier_ev": null, "hole_barrier_ev": null, "percent_with_a_gap": 40.0}, "partly_crystallised": false, "strongest_bragg_peak_of_the_cations": 0.155, "mean_atom_of_the_channel_faces": {"bonds_to_insulator_anions": 1.938, "bonds_to_insulator_cations": 0.312, "bonds_along_the_face": 0.125, "share_with_under_four_bonds": 0.0}, "largest_force_left_ev_angstrom": 0.103, "quench_ps": 14.4, "structure_from_learned_potential": {"lattice_angstrom": [[11.592, 0.0, 0.0], [0.0, 11.592, 0.0], [0.0, 0.0, 31.263]], "sites_fractional": [["Ge", 0.9501, 0.9857, 0.4648], ["Ge", 0.2742, 0.2792, 0.4607], ["Ge", 0.9255, 0.4408, 0.4816], ["Ge", 0.2568, 0.7963, 0.4672], ["Ge", 0.5029, 0.9764, 0.4593], ["Ge", 0.7479, 0.2799, 0.4861], ["Ge", 0.4782, 0.4879, 0.4835], ["Ge", 0.7541, 0.7799, 0.466], ["Ge", 0.1089, 0.3856, 0.4254], ["Sn", 0.3803, 0.1232, 0.4146], ["Ge", 0.1065, 0.8795, 0.4181], ["Sn", 0.3693, 0.6284, 0.4262], ["Ge", 0.623, 0.3805, 0.4272], ["Sn", 0.8538, 0.1491, 0.4185], ["Ge", 0.6322, 0.8715, 0.411], ["Sn", 0.8776, 0.6192, 0.4266], ["Ge", 0.0078, 0.2565, 0.3722], ["Ge", 0.239, 0.9935, 0.3711], ["Ge", 0.001, 0.7459, 0.3719], ["Ge", 0.2427, 0.4984, 0.3747], ["Ge", 0.5104, 0.2612, 0.372], ["Ge", 0.7491, 0.0016, 0.3687], ["Ge", 0.4998, 0.7466, 0.3716], ["Ge", 0.7455, 0.4976, 0.375], ["Ge", 0.125, 0.125, 0.326], ["Ge", 0.375, 0.375, 0.326], ["Ge", 0.125, 0.625, 0.326], ["Ge", 0.375, 0.875, 0.326], ["Ge", 0.625, 0.125, 0.326], ["Ge", 0.875, 0.375, 0.326], ["Ge", 0.625, 0.625, 0.326], ["Ge", 0.875, 0.875, 0.326], ["Ge", 0.0041, 0.9959, 0.2812], ["Ge", 0.2459, 0.2541, 0.2812], ["Ge", 0.0041, 0.4959, 0.2812], ["Ge", 0.2459, 0.7541, 0.2812], ["Ge", 0.5041, 0.9959, 0.2812], ["Ge", 0.7459, 0.2541, 0.2812], ["Ge", 0.5041, 0.4959, 0.2812], ["Ge", 0.7459, 0.7541, 0.2812], ["Ge", 0.125, 0.375, 0.2333], ["Sn", 0.375, 0.125, 0.2333], ["Ge", 0.125, 0.875, 0.2333], ["Sn", 0.375, 0.625, 0.2333], ["Ge", 0.625, 0.375, 0.2333], ["Sn", 0.875, 0.125, 0.2333], ["Ge", 0.625, 0.875, 0.2333], ["Sn", 0.875, 0.625, 0.2333], ["Ge", 0.0041, 0.2541, 0.1854], ["Ge", 0.2459, 0.9959, 0.1854], ["Ge", 0.0041, 0.7541, 0.1854], ["Ge", 0.2459, 0.4959, 0.1854], ["Ge", 0.5041, 0.2541, 0.1854], ["Ge", 0.7459, 0.9959, 0.1854], ["Ge", 0.5041, 0.7541, 0.1854], ["Ge", 0.7459, 0.4959, 0.1854], ["Ge", 0.125, 0.125, 0.1406], ["Ge", 0.375, 0.375, 0.1406], ["Ge", 0.125, 0.625, 0.1406], ["Ge", 0.375, 0.875, 0.1406], ["Ge", 0.625, 0.125, 0.1406], ["Ge", 0.875, 0.375, 0.1406], ["Ge", 0.625, 0.625, 0.1406], ["Ge", 0.875, 0.875, 0.1406], ["Ge", 0.004, 0.9956, 0.0958], ["Ge", 0.2447, 0.2619, 0.0922], ["Ge", 0.0, 0.5021, 0.0966], ["Ge", 0.2408, 0.7562, 0.0985], ["Ge", 0.4934, 0.0113, 0.095], ["Ge", 0.759, 0.2448, 0.0962], ["Ge", 0.5183, 0.4855, 0.0951], ["Ge", 0.7413, 0.7602, 0.0918], ["Ge", 0.1249, 0.3973, 0.047], ["Sn", 0.3865, 0.1515, 0.0398], ["Ge", 0.1158, 0.8689, 0.0496], ["Sn", 0.3784, 0.6244, 0.057], ["Ge", 0.6633, 0.3791, 0.0479], ["Sn", 0.8801, 0.1159, 0.0434], ["Ge", 0.6142, 0.8938, 0.0469], ["Sn", 0.869, 0.6182, 0.0443], ["Ge", 0.0034, 0.2689, 0.0028], ["Ge", 0.2731, 0.9688, 0.0094], ["Ge", 0.0036, 0.7407, 0.9933], ["Ge", 0.2257, 0.559, 0.0019], ["Ge", 0.5565, 0.2631, 0.997], ["Ge", 0.7121, 0.0307, 0.9951], ["Ge", 0.4759, 0.7722, 0.0082], ["Ge", 0.8075, 0.4603, 0.9863], ["O", 0.1273, 0.1055, 0.5849], ["Al", 0.7595, 0.7598, 0.8498], ["O", 0.7724, 0.145, 0.6779], ["N", 0.3519, 0.2577, 0.9398], ["Al", 0.0846, 0.0457, 0.9328], ["O", 0.2713, 0.8388, 0.61], ["Al", 0.9351, 0.5985, 0.5729], ["N", 0.6399, 0.154, 0.9684], ["N", 0.2728, 0.4232, 0.5677], ["Ti", 0.6352, 0.9098, 0.7688], ["O", 0.0843, 0.8692, 0.5805], ["O", 0.8148, 0.3905, 0.7963], ["Ti", 0.0879, 0.0792, 0.7666], ["Ti", 0.6915, 0.4263, 0.7589], ["O", 0.1417, 0.7968, 0.8159], ["O", 0.4259, 0.9286, 0.808], ["N", 0.147, 0.6898, 0.9725], ["O", 0.9026, 0.2058, 0.6094], ["Al", 0.6765, 0.1037, 0.913], ["Ti", 0.2351, 0.6603, 0.673], ["N", 0.2242, 0.6134, 0.728], ["Al", 0.0591, 0.9272, 0.6804], ["Al", 0.8784, 0.6309, 0.9108], ["Al", 0.5501, 0.4374, 0.8498], ["Al", 0.6309, 0.8489, 0.6225], ["Al", 0.1628, 0.0772, 0.5307], ["Ti", 0.1696, 0.5665, 0.9134], ["Al", 0.7119, 0.2977, 0.6744], ["O", 0.7784, 0.1692, 0.798], ["O", 0.7623, 0.1325, 0.5041], ["O", 0.1022, 0.1909, 0.9683], ["Ti", 0.7945, 0.2826, 0.8449], ["Ti", 0.8793, 0.543, 0.8022], ["Ti", 0.9868, 0.2852, 0.7101], ["O", 0.2901, 0.0052, 0.5538], ["O", 0.3617, 0.0997, 0.8612], ["Ti", 0.4932, 0.0685, 0.8238], ["Ti", 0.7102, 0.0076, 0.535], ["N", 0.0138, 0.5565, 0.9187], ["O", 0.2052, 0.7523, 0.5169], ["Al", 0.4048, 0.7715, 0.6144], ["O", 0.8526, 0.9858, 0.5767], ["O", 0.7361, 0.9272, 0.6513], ["O", 0.2102, 0.1729, 0.7372], ["O", 0.4928, 0.8982, 0.6395], ["O", 0.6818, 0.1065, 0.5894], ["O", 0.2051, 0.9814, 0.9587], ["N", 0.3711, 0.8992, 0.4773], ["Ti", 0.7796, 0.8494, 0.7002], ["O", 0.0548, 0.3861, 0.6146], ["Al", 0.3544, 0.5855, 0.76], ["N", 0.9852, 0.0326, 0.8179], ["Al", 0.3937, 0.5213, 0.5823], ["N", 0.7824, 0.9652, 0.7543], ["Al", 0.094, 0.5304, 0.7366], ["O", 0.3885, 0.092, 0.686], ["O", 0.1997, 0.5434, 0.8514], ["O", 0.1052, 0.7737, 0.6663], ["O", 0.67, 0.8511, 0.5687], ["O", 0.7313, 0.3375, 0.6176], ["O", 0.141, 0.3744, 0.9052], ["N", 0.5515, 0.0041, 0.5153], ["N", 0.8618, 0.8841, 0.8618], ["Ti", 0.2153, 0.8136, 0.9365], ["O", 0.6682, 0.2651, 0.7326], ["N", 0.8683, 0.3665, 0.6836], ["Al", 0.4119, 0.9306, 0.5329], ["O", 0.9107, 0.7682, 0.9437], ["N", 0.5942, 0.4939, 0.7961], ["Ti", 0.5143, 0.6046, 0.6697], ["Al", 0.1554, 0.3643, 0.6595], ["O", 0.9843, 0.577, 0.7005], ["Al", 0.972, 0.7162, 0.6823], ["O", 0.3565, 0.8487, 0.9813], ["O", 0.2068, 0.0106, 0.807], ["N", 0.7639, 0.5497, 0.9419], ["O", 0.2147, 0.2541, 0.818], ["O", 0.1006, 0.9079, 0.897], ["Al", 0.2205, 0.1206, 0.8452], ["N", 0.5566, 0.0143, 0.7306], ["N", 0.3894, 0.3556, 0.4924], ["N", 0.413, 0.3603, 0.867], ["O", 0.5554, 0.1326, 0.8817], ["N", 0.9186, 0.3599, 0.9668], ["Al", 0.154, 0.4939, 0.5949], ["O", 0.5445, 0.6869, 0.9703], ["O", 0.2238, 0.2076, 0.5115], ["Ti", 0.9452, 0.8847, 0.5495], ["Ti", 0.8188, 0.5347, 0.6805], ["O", 0.6865, 0.7439, 0.8985], ["Al", 0.4267, 0.21, 0.8916], ["O", 0.8688, 0.5217, 0.6179], ["O", 0.1822, 0.0123, 0.6565], ["O", 0.0266, 0.5318, 0.7861], ["O", 0.5279, 0.5333, 0.8942], ["O", 0.9394, 0.845, 0.7082], ["O", 0.2756, 0.2703, 0.6491], ["N", 0.4118, 0.3119, 0.7139], ["Ti", 0.792, 0.1251, 0.7386], ["Ti", 0.4087, 0.4142, 0.9304], ["O", 0.2048, 0.5091, 0.6493], ["N", 0.6461, 0.7843, 0.7249], ["O", 0.6654, 0.3432, 0.8634], ["O", 0.8936, 0.7355, 0.5579], ["O", 0.1128, 0.3876, 0.716], ["N", 0.4592, 0.4804, 0.636], ["Ti", 0.2687, 0.3995, 0.8376], ["O", 0.671, 0.4731, 0.6901], ["Ti", 0.6276, 0.2547, 0.5851], ["Ti", 0.3372, 0.2967, 0.5463], ["Ti", 0.2939, 0.8728, 0.7855], ["O", 0.6636, 0.3156, 0.5337], ["O", 0.7924, 0.1273, 0.8765], ["Ti", 0.3265, 0.2802, 0.7628], ["O", 0.9477, 0.0099, 0.9481], ["O", 0.4919, 0.6035, 0.7338], ["O", 0.461, 0.2713, 0.5856], ["O", 0.1489, 0.1385, 0.8938], ["Al", 0.8637, 0.9074, 0.9227], ["O", 0.3136, 0.6473, 0.5902], ["O", 0.5351, 0.3873, 0.9645], ["Ti", 0.8211, 0.0287, 0.8276], ["O", 0.8218, 0.7002, 0.669], ["O", 0.0827, 0.2168, 0.6682], ["Ti", 0.6315, 0.6536, 0.7651], ["N", 0.3902, 0.7011, 0.6688], ["O", 0.9598, 0.0155, 0.6498], ["O", 0.5683, 0.2444, 0.6589], ["N", 0.255, 0.7211, 0.895], ["N", 0.854, 0.6326, 0.8507], ["Al", 0.9896, 0.4012, 0.914], ["N", 0.643, 0.7112, 0.4973], ["O", 0.0861, 0.6241, 0.5834], ["O", 0.4534, 0.8023, 0.5594], ["O", 0.4975, 0.5458, 0.5395], ["O", 0.1021, 0.9638, 0.7334], ["Ti", 0.5906, 0.7139, 0.5492], ["N", 0.3251, 0.4403, 0.7858], ["Al", 0.0278, 0.1346, 0.6242], ["O", 0.9148, 0.3422, 0.8716], ["Al", 0.8946, 0.3608, 0.6198], ["Al", 0.8133, 0.0656, 0.6272], ["O", 0.3326, 0.8841, 0.7312], ["O", 0.5836, 0.6973, 0.6217], ["O", 0.641, 0.9957, 0.8225], ["Al", 0.1882, 0.7435, 0.5723], ["N", 0.8308, 0.9004, 0.4941], ["N", 0.2882, 0.5048, 0.953], ["Ti", 0.5166, 0.1842, 0.7233], ["Ti", 0.4469, 0.9483, 0.6952], ["Al", 0.2396, 0.1409, 0.6813], ["N", 0.7758, 0.5773, 0.7521], ["O", 0.6548, 0.7645, 0.8081], ["Ti", 0.6248, 0.6244, 0.9266], ["Al", 0.2316, 0.6877, 0.8382], ["N", 0.4547, 0.1826, 0.7818], ["N", 0.9512, 0.163, 0.7443], ["O", 0.942, 0.4854, 0.535], ["Ti", 0.4322, 0.3282, 0.6517], ["N", 0.0435, 0.9953, 0.5098], ["Ti", 0.0315, 0.8953, 0.8438], ["Al", 0.1986, 0.9675, 0.601], ["O", 0.7264, 0.9689, 0.9399], ["O", 0.3386, 0.7062, 0.7984], ["Al", 0.1983, 0.2514, 0.9298]]}, "structure_after_r2scan": {"lattice_angstrom": [[11.592, 0.0, 0.0], [0.0, 11.592, 0.0], [0.0, 0.0, 31.263]], "sites_fractional": [["Ge", 0.9528, 0.9784, 0.4657], ["Ge", 0.2717, 0.2757, 0.4602], ["Ge", 0.9252, 0.4353, 0.4803], ["Ge", 0.2556, 0.794, 0.4676], ["Ge", 0.4997, 0.976, 0.4579], ["Ge", 0.7522, 0.2732, 0.4848], ["Ge", 0.4765, 0.4809, 0.4833], ["Ge", 0.7527, 0.7772, 0.4643], ["Ge", 0.1076, 0.3826, 0.4265], ["Sn", 0.3804, 0.1242, 0.4146], ["Ge", 0.1086, 0.8757, 0.4159], ["Sn", 0.3701, 0.6263, 0.4256], ["Ge", 0.6263, 0.3751, 0.4252], ["Sn", 0.8623, 0.1383, 0.4169], ["Ge", 0.6307, 0.8708, 0.4111], ["Sn", 0.8759, 0.6162, 0.4272], ["Ge", 0.0079, 0.2568, 0.3716], ["Ge", 0.2402, 0.9941, 0.3706], ["Ge", 0.9988, 0.7431, 0.3716], ["Ge", 0.2413, 0.4959, 0.3749], ["Ge", 0.5095, 0.2606, 0.3711], ["Ge", 0.7467, 0.9998, 0.3683], ["Ge", 0.4997, 0.7464, 0.3712], ["Ge", 0.7455, 0.4974, 0.3738], ["Ge", 0.125, 0.125, 0.326], ["Ge", 0.375, 0.375, 0.326], ["Ge", 0.125, 0.625, 0.326], ["Ge", 0.375, 0.875, 0.326], ["Ge", 0.625, 0.125, 0.326], ["Ge", 0.875, 0.375, 0.326], ["Ge", 0.625, 0.625, 0.326], ["Ge", 0.875, 0.875, 0.326], ["Ge", 0.0041, 0.9959, 0.2812], ["Ge", 0.2459, 0.2541, 0.2812], ["Ge", 0.0041, 0.4959, 0.2812], ["Ge", 0.2459, 0.7541, 0.2812], ["Ge", 0.5041, 0.9959, 0.2812], ["Ge", 0.7459, 0.2541, 0.2812], ["Ge", 0.5041, 0.4959, 0.2812], ["Ge", 0.7459, 0.7541, 0.2812], ["Ge", 0.125, 0.375, 0.2333], ["Sn", 0.375, 0.125, 0.2333], ["Ge", 0.125, 0.875, 0.2333], ["Sn", 0.375, 0.625, 0.2333], ["Ge", 0.625, 0.375, 0.2333], ["Sn", 0.875, 0.125, 0.2333], ["Ge", 0.625, 0.875, 0.2333], ["Sn", 0.875, 0.625, 0.2333], ["Ge", 0.0041, 0.2541, 0.1854], ["Ge", 0.2459, 0.9959, 0.1854], ["Ge", 0.0041, 0.7541, 0.1854], ["Ge", 0.2459, 0.4959, 0.1854], ["Ge", 0.5041, 0.2541, 0.1854], ["Ge", 0.7459, 0.9959, 0.1854], ["Ge", 0.5041, 0.7541, 0.1854], ["Ge", 0.7459, 0.4959, 0.1854], ["Ge", 0.125, 0.125, 0.1406], ["Ge", 0.375, 0.375, 0.1406], ["Ge", 0.125, 0.625, 0.1406], ["Ge", 0.375, 0.875, 0.1406], ["Ge", 0.625, 0.125, 0.1406], ["Ge", 0.875, 0.375, 0.1406], ["Ge", 0.625, 0.625, 0.1406], ["Ge", 0.875, 0.875, 0.1406], ["Ge", 0.0046, 0.9941, 0.0955], ["Ge", 0.2469, 0.2595, 0.0923], ["Ge", 0.0011, 0.5005, 0.0966], ["Ge", 0.2406, 0.7543, 0.0982], ["Ge", 0.4958, 0.0082, 0.0948], ["Ge", 0.7575, 0.2444, 0.0961], ["Ge", 0.5178, 0.4854, 0.0952], ["Ge", 0.742, 0.7572, 0.092], ["Ge", 0.1233, 0.3906, 0.0471], ["Sn", 0.3864, 0.1458, 0.0393], ["Ge", 0.1179, 0.8688, 0.0482], ["Sn", 0.3756, 0.6206, 0.0561], ["Ge", 0.6596, 0.3761, 0.0478], ["Sn", 0.8789, 0.1139, 0.0432], ["Ge", 0.6149, 0.889, 0.0465], ["Sn", 0.8701, 0.6167, 0.0442], ["Ge", 0.0006, 0.2654, 0.0024], ["Ge", 0.2726, 0.9668, 0.0078], ["Ge", 0.0058, 0.7353, 0.9935], ["Ge", 0.2265, 0.548, 0.0016], ["Ge", 0.5561, 0.2561, 0.9979], ["Ge", 0.7124, 0.0257, 0.9955], ["Ge", 0.4745, 0.7678, 0.0085], ["Ge", 0.8048, 0.4598, 0.9875], ["O", 0.1268, 0.0985, 0.5848], ["Al", 0.7549, 0.7524, 0.8494], ["O", 0.7703, 0.1372, 0.6768], ["N", 0.3491, 0.2506, 0.9377], ["Al", 0.0823, 0.0392, 0.9319], ["O", 0.27, 0.831, 0.6089], ["Al", 0.9343, 0.5903, 0.5721], ["N", 0.6413, 0.1492, 0.969], ["N", 0.2748, 0.4157, 0.5675], ["Ti", 0.6331, 0.9002, 0.7657], ["O", 0.0824, 0.862, 0.5807], ["O", 0.8165, 0.3805, 0.7953], ["Ti", 0.0854, 0.0659, 0.7657], ["Ti", 0.6914, 0.4144, 0.7586], ["O", 0.1397, 0.7882, 0.8161], ["O", 0.4238, 0.9204, 0.8069], ["N", 0.1467, 0.6783, 0.9718], ["O", 0.9019, 0.1972, 0.6084], ["Al", 0.6741, 0.0971, 0.9139], ["Ti", 0.2326, 0.6531, 0.6721], ["N", 0.2231, 0.6068, 0.7269], ["Al", 0.0573, 0.9178, 0.6795], ["Al", 0.8753, 0.6248, 0.9107], ["Al", 0.5498, 0.4298, 0.8493], ["Al", 0.6267, 0.8447, 0.6203], ["Al", 0.1636, 0.0719, 0.5309], ["Ti", 0.1677, 0.5608, 0.9138], ["Al", 0.7113, 0.2904, 0.6741], ["O", 0.7827, 0.1591, 0.7976], ["O", 0.7651, 0.127, 0.5036], ["O", 0.0979, 0.1853, 0.9675], ["Ti", 0.795, 0.2742, 0.8444], ["Ti", 0.8775, 0.534, 0.8023], ["Ti", 0.9889, 0.2762, 0.7099], ["O", 0.2906, 0.0004, 0.5538], ["O", 0.3608, 0.0935, 0.8595], ["Ti", 0.4921, 0.059, 0.8228], ["Ti", 0.7094, 0.0005, 0.5334], ["N", 0.0115, 0.552, 0.9163], ["O", 0.1985, 0.7472, 0.516], ["Al", 0.4041, 0.7642, 0.6125], ["O", 0.8512, 0.9776, 0.5762], ["O", 0.7332, 0.9189, 0.6495], ["O", 0.2079, 0.1628, 0.7363], ["O", 0.4891, 0.8936, 0.6373], ["O", 0.6812, 0.1009, 0.5883], ["O", 0.2057, 0.977, 0.9567], ["N", 0.3682, 0.8977, 0.4768], ["Ti", 0.7778, 0.8401, 0.6981], ["O", 0.0558, 0.3769, 0.6135], ["Al", 0.3527, 0.5788, 0.7595], ["N", 0.9806, 0.0188, 0.8166], ["Al", 0.3952, 0.5151, 0.5822], ["N", 0.7768, 0.9552, 0.7489], ["Al", 0.0934, 0.5222, 0.7363], ["O", 0.3867, 0.0859, 0.6842], ["O", 0.2062, 0.5369, 0.8525], ["O", 0.103, 0.7642, 0.6649], ["O", 0.6672, 0.8459, 0.5668], ["O", 0.7304, 0.329, 0.6168], ["O", 0.137, 0.369, 0.9062], ["N", 0.5519, 0.9998, 0.5138], ["N", 0.8576, 0.8758, 0.8624], ["Ti", 0.213, 0.8066, 0.9376], ["O", 0.6686, 0.2529, 0.7329], ["N", 0.871, 0.3555, 0.6824], ["Al", 0.4124, 0.9271, 0.5323], ["O", 0.9085, 0.7609, 0.9446], ["N", 0.5949, 0.4858, 0.7954], ["Ti", 0.5116, 0.6034, 0.6698], ["Al", 0.1562, 0.3567, 0.6585], ["O", 0.9833, 0.5678, 0.7002], ["Al", 0.9701, 0.7061, 0.681], ["O", 0.3553, 0.845, 0.9813], ["O", 0.2045, 0.0041, 0.8064], ["N", 0.7602, 0.5459, 0.942], ["O", 0.2145, 0.2482, 0.8176], ["O", 0.0951, 0.9009, 0.8966], ["Al", 0.219, 0.1142, 0.8445], ["N", 0.5497, 0.0036, 0.7287], ["N", 0.3893, 0.3496, 0.4919], ["N", 0.4137, 0.3515, 0.8655], ["O", 0.5547, 0.1226, 0.8814], ["N", 0.9152, 0.3583, 0.9672], ["Al", 0.153, 0.4858, 0.5936], ["O", 0.538, 0.6808, 0.9696], ["O", 0.2238, 0.2026, 0.5113], ["Ti", 0.9443, 0.8763, 0.5496], ["Ti", 0.8205, 0.5235, 0.6808], ["O", 0.6796, 0.7371, 0.8974], ["Al", 0.4262, 0.2017, 0.8905], ["O", 0.8704, 0.5115, 0.6172], ["O", 0.1812, 0.0037, 0.6563], ["O", 0.025, 0.5248, 0.7857], ["O", 0.5267, 0.5252, 0.8935], ["O", 0.9372, 0.8347, 0.7066], ["O", 0.2757, 0.2625, 0.6478], ["N", 0.409, 0.3036, 0.7131], ["Ti", 0.7917, 0.1163, 0.7373], ["Ti", 0.408, 0.4056, 0.9298], ["O", 0.2044, 0.5021, 0.648], ["N", 0.6443, 0.7725, 0.7228], ["O", 0.6651, 0.335, 0.8617], ["O", 0.892, 0.7268, 0.5564], ["O", 0.1143, 0.3806, 0.7151], ["N", 0.4608, 0.4762, 0.6361], ["Ti", 0.2701, 0.3925, 0.8367], ["O", 0.6747, 0.4548, 0.6913], ["Ti", 0.6298, 0.2495, 0.5827], ["Ti", 0.3374, 0.2898, 0.5461], ["Ti", 0.29, 0.8663, 0.7849], ["O", 0.6668, 0.3129, 0.5313], ["O", 0.7903, 0.1203, 0.8772], ["Ti", 0.3256, 0.271, 0.762], ["O", 0.9465, 0.0026, 0.9482], ["O", 0.4902, 0.5954, 0.7329], ["O", 0.464, 0.2683, 0.5842], ["O", 0.1456, 0.132, 0.8926], ["Al", 0.8619, 0.8998, 0.9234], ["O", 0.3137, 0.6401, 0.5885], ["O", 0.5332, 0.3771, 0.9637], ["Ti", 0.817, 0.0218, 0.8295], ["O", 0.8206, 0.6872, 0.6678], ["O", 0.083, 0.2087, 0.6673], ["Ti", 0.6314, 0.6434, 0.7648], ["N", 0.3872, 0.6973, 0.6679], ["O", 0.9585, 0.0081, 0.6494], ["O", 0.5664, 0.2374, 0.6598], ["N", 0.2503, 0.7176, 0.8951], ["N", 0.8493, 0.6251, 0.8501], ["Al", 0.9866, 0.3965, 0.9142], ["N", 0.6396, 0.709, 0.4952], ["O", 0.0855, 0.6164, 0.5824], ["O", 0.4507, 0.7966, 0.5574], ["O", 0.4965, 0.5404, 0.5384], ["O", 0.1012, 0.9493, 0.733], ["Ti", 0.5883, 0.7086, 0.5468], ["N", 0.3236, 0.4326, 0.7844], ["Al", 0.0264, 0.1266, 0.6237], ["O", 0.9137, 0.3359, 0.8714], ["Al", 0.8956, 0.3519, 0.6187], ["Al", 0.8114, 0.0581, 0.6263], ["O", 0.3302, 0.8765, 0.7306], ["O", 0.5767, 0.6944, 0.6206], ["O", 0.6422, 0.9877, 0.8197], ["Al", 0.1868, 0.736, 0.5719], ["N", 0.8302, 0.8965, 0.4934], ["N", 0.2877, 0.4959, 0.9522], ["Ti", 0.5153, 0.1727, 0.7216], ["Ti", 0.4393, 0.9406, 0.6929], ["Al", 0.2378, 0.1342, 0.6803], ["N", 0.776, 0.5665, 0.7511], ["O", 0.6547, 0.7566, 0.8063], ["Ti", 0.6205, 0.6187, 0.9264], ["Al", 0.232, 0.6814, 0.8384], ["N", 0.4525, 0.1727, 0.7807], ["N", 0.9517, 0.1517, 0.7425], ["O", 0.944, 0.478, 0.5338], ["Ti", 0.4324, 0.3226, 0.6513], ["N", 0.0438, 0.9891, 0.5107], ["Ti", 0.026, 0.8837, 0.844], ["Al", 0.1977, 0.9602, 0.6007], ["O", 0.7246, 0.9623, 0.9404], ["O", 0.3367, 0.6984, 0.7979], ["Al", 0.195, 0.2448, 0.9291]]}, "definitions": "The barrier for holes is the channel's valence edge less the insulator's, and that for electrons is the insulator's conduction edge less the channel's. By our own rule, the glass's valence edge passes over one filled level for every 20 anions, which in oxides usually puts it 0.2 to 0.7 eV under the highest, and with nitrogen can put it further. Its conduction edge passes over up to as many empty levels that are spread over fewer than ten atoms.", "notes_on_the_results": {"caveats": ["The channel has next to no gap in this calculation, and any that the real one has would lower the barrier for electrons."], "why_null": "Most of this design's stacks have no gap, so charge can cross their interfaces and pin the line-up. The mean barriers are left null, as are those of each stack with no gap."}, "run_times": ["r²SCAN and HSE06 on the channel's crystal in our DFT code (8 atoms): 55 s on 16 vCPUs (Intel Xeon).", "melt, quench and vibrations of the glass with PET-MAD, 6 runs (116 atoms): 3,328 to 3,561 s each on 4 vCPUs (AMD EPYC).", "r²SCAN relaxation of the glass in our DFT code, 6 runs (116 atoms): 139 to 421 s each on 16 vCPUs (AMD EPYC, Intel Xeon).", "levels of the glass in our DFT code, once with HSE06 and twice with dielectric-dependent PBE0, 6 runs (116 atoms): 267 to 682 s each on 16 vCPUs (AMD EPYC, Intel Xeon).", "melt and quench of the insulator on the channel with PET-MAD, 10 runs (253 atoms): 645 to 1,975 s each on 16 vCPUs (AMD EPYC, Intel Xeon).", "r²SCAN relaxation of the stack in our DFT code, 10 runs (253 atoms): 251 to 527 s each on 16 vCPUs (AMD EPYC, Intel Xeon)."]}